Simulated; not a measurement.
{"formula": "Cs4FeSbCl12", "space_group": "P4/mmm", "property": "electric field gradients and quadrupole couplings", "method": {"name": "r²SCAN+U+rVV10 (U = 2.5 eV on Fe)", "program": "dft", "known_error": "In our tests on 74 crystals, none a known magnet or with a U, 83 quadrupole couplings lay typically 10% from the measured ones, but small ones can be far off, and in four salts with nearly degenerate d orbitals Fe's Mössbauer splittings were mostly 1.6 to 3 times too large."}, "notes": ["The gradients are for atoms at rest. Vzz is the tensor's principal value of largest size. A coupling is the size of eQVzz/h, for the isotope's tabulated quadrupole moment Q (Stone, IAEA, INDC(NDS)-0833, 2021). A site's number counts its element's sites in the structure's order.", "Spin–orbit coupling is left out, which can move the gradients at and beside Sb. In our tests it moved some heavy elements' by next to nothing, and Bi's in Bi₂Se₃ by over half.", "The gradients are those of the magnetic state, whose order, uneven filling of the orbitals or slight distortion can give a site a gradient or an asymmetry that the structure's symmetry forbids. Where it makes a site's atoms differ, the largest is given. An NQR line leaves out the hyperfine field of that order, which would split it.", "The remaining notes are on the crystal's structure and ground state.", "In our tests on five chlorides and bromides, the gap in r²SCAN with a U was up to 1.5 eV too narrow.", "r²SCAN+U+rVV10 can choose the wrong magnetic order, or give one to a crystal that really has none."], "values": {"sites": {"Cs": {"Vzz_1e21_V_per_m2": -3.36, "asymmetry": 0.41, "isotope": "133Cs", "quadrupole_coupling_size_MHz": 0.279, "highest_NQR_line_MHz": 0.059}, "Fe": {"Vzz_1e21_V_per_m2": 0.6, "asymmetry": 0.0}, "Sb": {"Vzz_1e21_V_per_m2": -0.67, "asymmetry": 0.0, "isotope": "121Sb", "quadrupole_coupling_size_MHz": 8.84, "highest_NQR_line_MHz": 2.65}, "Cl1": {"Vzz_1e21_V_per_m2": 10.0, "asymmetry": 0.0, "Vzz_axis": "along c (towards a neighbouring Fe)", "isotope": "35Cl", "quadrupole_coupling_size_MHz": 19.8, "highest_NQR_line_MHz": 9.88}, "Cl2": {"Vzz_1e21_V_per_m2": 24.1, "asymmetry": 0.0, "Vzz_axis": "along c (towards a neighbouring Sb)", "isotope": "35Cl", "quadrupole_coupling_size_MHz": 47.6, "highest_NQR_line_MHz": 23.8}, "Cl3": {"Vzz_1e21_V_per_m2": 9.77, "asymmetry": 0.03, "Vzz_axis": "at right angles to c (towards a neighbouring Fe)", "isotope": "35Cl", "quadrupole_coupling_size_MHz": 19.3, "highest_NQR_line_MHz": 9.65}, "Cl4": {"Vzz_1e21_V_per_m2": 23.8, "asymmetry": 0.02, "Vzz_axis": "at right angles to c (towards a neighbouring Sb)", "isotope": "35Cl", "quadrupole_coupling_size_MHz": 47.0, "highest_NQR_line_MHz": 23.5}}}, "structure": {"cell": {"a": 7.241, "c": 10.153}, "sites": [["Cs", "4i", 0, 0.5, 0.2287], ["Fe", "1a", 0, 0, 0], ["Sb", "1d", 0.5, 0.5, 0.5], ["Cl", "2g", 0, 0, 0.2389], ["Cl", "2h", 0.5, 0.5, 0.2643], ["Cl", "4j", 0.235, 0.235, 0], ["Cl", "4k", 0.2659, 0.2659, 0.5]], "relaxed_in": "r²SCAN+U+rVV10 (U = 2.5 eV on Fe)", "starting_structure": "a calculated one from the Materials Project"}, "ground_state": {"method": "r²SCAN+U+rVV10", "program": "dft", "energy_above_hull_meV_per_atom": 0, "magnetic_order": "antiferromagnetic"}, "notes_on_the_results": {"notes": ["By Löwdin's projections, Cl1's p orbital along the axis of Vzz holds 1.77 electrons, and the two across it 1.87 each on average; Cl2's p orbital along the axis of Vzz holds 1.50 electrons, and the two across it 1.89 each on average; Cl4's p orbital along the axis of Vzz holds 1.51 electrons, and the two across it 1.90 each on average. These counts move charge from anions to cations, so they compare only between sites with like neighbours, and to about 0.03 electron. In our tests such counts followed large changes of a gradient, but not always those of about 10%."]}, "run_times": {"this_property": ["r²SCAN+U+rVV10 single point with electric field gradients (36 atoms, 36 k-points, spin-polarised): 77 s on 16 vCPUs (Intel Xeon).", "r²SCAN+U+rVV10 single point (36 atoms, 36 k-points, spin-polarised): 90 s on 16 vCPUs (Intel Xeon).", "Together these used 45 vCPU-minutes."]}}